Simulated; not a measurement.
{"formula": "AsSe2", "space_group": "C2", "property": "point defect", "of": {"defect": "As vacancy", "site": ["As", "4c", 0.1841, 0.9133, 0.059]}, "method": {"name": "r²SCAN+rVV10 supercell at one k-point, searched from several starting structures in PBEsol, corrected for its size, and set against HSE06's band edges", "program": "VASP 6.6.1, with our DFT code for the band edges and the permittivity, and pydefect 0.10.1 for the correction", "known_error": "This sort of defect wasn't checked systematically, but donors' levels deeper than 0.1 eV were 0.4 eV from measured ones on average, and anion vacancies' 0.6 eV; formation energies were 0.5 eV off for Schottky and Frenkel pairs, nearly all in halides, and a like calculation of neutral oxygen vacancies was 0.8 eV off."}, "notes": ["Charges from +3 to −1 were calculated, in a supercell of 48 atoms whose images lie 9.9 Å apart. There, at one mean-value k-point, away from Γ, VASP relaxed 17 defect structures with PBEsol, and then, with r²SCAN+rVV10, the best at each charge that the defect held. A relaxation stops, often at its first step in the second functional, once it is predicted to gain under 4 meV more in the first or 8 meV in the second, and that gain is counted. One that runs out of steps may have up to 50 meV left. The size correction (after Kumagai and Oba) uses a static permittivity of 7.4 to 18.3 by axis. Of two sites it is on the one that is lowest at a charge of +1, by 0.17 eV in PBEsol. Its other charges were started only there, and on another site its levels may differ.", "Only the nearest neighbours are listed, so longer bonds may be left out.", "The remaining notes are on the crystal's structure and ground state.", "The gap in r²SCAN+rVV10 is typically 20 to 30% too narrow, by our tests."], "caution": "Some of these results are doubtful; see the notes after them.", "values": {"host_band_gap_eV": 1.77, "stable_charges": [1, -1], "transition_levels": [{"charges": "+1/-1", "above_valence_band_eV": 0.69, "below_conduction_band_eV": 1.08}], "formation_energy_with_fermi_level_at_valence_band_top_eV": {"+1": 0.49, "0": 1.53, "-1": 1.86}, "formation_energy_with_fermi_level_in_mid_gap_eV": 0.98, "growth_for_these_energies": {"favours_the_defect": "most", "chemical_potentials_from_elements_at_0_K_eV": {"As": -0.34}, "in_equilibrium_with": ["the phases into which the crystal would decompose, in its place", "elemental Se"]}, "capture_of_a_carrier": {"charge_before": 0, "captures": "hole", "zero_phonon_line_eV": 1.04, "relaxation_energy_eV": 0.72, "mean_phonon_energy_meV": 11, "huang_rhys_factor": 67.9, "classical_barrier_to_nonradiative_capture_eV": 0.04, "emission_peak_if_radiative_eV": null, "emission_width_at_300_K_eV": null}}, "structure": {"cell": {"a": 15.449, "b": 4.167, "c": 11.925, "beta": 124.1}, "sites": [["As", "4c", 0.1322, 0, 0.4403], ["As", "4c", 0.1841, 0.9133, 0.059], ["Se", "4c", 0.0333, 0.2789, 0.932], ["Se", "4c", 0.0916, 0.3678, 0.5662], ["Se", "4c", 0.168, 0.7924, 0.8515], ["Se", "4c", 0.2039, 0.3793, 0.3512]], "relaxed_in": "r²SCAN+rVV10", "starting_structure": "a calculated one from the Alexandria database"}, "ground_state": {"method": "r²SCAN+rVV10", "program": "our DFT code", "energy_above_hull_meV_per_atom": 15, "magnetic_order": "none"}, "notes_on_the_results": {"notes": ["From another starting structure this defect rearranged the whole cell, so a lower form exists, its energies are upper limits, and its levels may be wrong.", "Aligned by the mean electrostatic potential, HSE06's valence-band top lies 0.21 eV below r²SCAN+rVV10's, and its conduction-band bottom 0.29 eV above r²SCAN+rVV10's, whose gap is 1.27 eV with the supercell's settings. Unless it is said below, a deep level stays put while those edges move, so its depth changes by that edge's shift.", "The level (+1/−1) takes more than one electron at once (negative U), and there the charge 0 lies 0.35 eV higher.", "At a charge of +1, one Se atom nearby moves 2.0 Å, into the empty site, and then has 2 Se at 2.32 to 2.41 Å. At a charge of −1, one Se atom nearby moves 1.3 Å towards the site, and then has 2 Se at 2.39 to 2.51 Å.", "These energies put the crystal 15 meV per atom above its competing phases of other formulas, which is within the functional's error, so it is taken as level with them, which narrows the chemical potentials' range or fixes them.", "At a charge of 0 the defect can capture a hole from the valence-band top, which frees 1.04 eV. The atoms then move, by 8.3 amu^½ Å in mass-weighted distance, and give 0.72 eV to phonons, so the emission peaks at 0.32 eV. Of that relaxation, 0.02 eV is the correction for the cell's size, mostly for the ions' polarisation beyond it. The motion and its forces are only those within the cell. By the forces that set off that motion, the phonons' mean energy is 11 meV, and so the Huang–Rhys factor is 68. That makes the band 0.21 eV wide at half its height in the cold, and 0.46 eV at 300 K. The two states' parabolas cross 0.04 eV up, which is the classical barrier to capture without light. Any error in HSE06's gap passes into these energies. This capture is at the level (+1/0), 1.04 eV above the valence-band top and 0.73 eV below the conduction-band bottom. That isn't among the levels above, since the state at a charge of 0 misses being stable by 0.35 eV where it comes nearest. In that state, with one unpaired electron and 72% of the atoms' spin on two Se, one Se atom nearby moves 1.7 Å towards the site, and then has 2 Se at 2.28 to 2.42 Å, while one other Se atom moves 1.0 Å. Stiff modes rule the phonons' mean energy, so the Huang–Rhys factor is a lower bound. By these energies so much of what the capture frees goes to phonons that it would hardly give light, so its peak and width are only for information. In our tests in GaN, this method's emission peaks were 0.15 to 0.9 eV too low.", "At a charge of −1 at least one starting structure didn't settle, or rearranged the whole cell, and is left out.", "The remark that a lower form exists rests on a run at a charge of −5, beyond the charges that were calculated here. So a further charge may be stable, but that doesn't show a lower form at any of these."]}, "run_times": {"this_property": ["Our DFT code, r²SCAN single point, 2 runs (12 atoms): 17 s (36 k-points) and 41 s (120 k-points) on 4 vCPUs (AMD EPYC).", "Our DFT code, r²SCAN single point with band energies (12 atoms, 36 k-points, bands at 84 k-points): 17 s on 16 vCPUs (AMD EPYC).", "Our DFT code, r²SCAN single point with band energies, 4 runs (12 atoms): from 14 s (36 k-points, bands at 15 k-points) to 25 s (81 k-points, bands at 4 k-points) on 4 vCPUs (AMD EPYC), summing to 78 s.", "Our DFT code, HSE06 single point with band energies (12 atoms, 54 k-points, bands at 6 k-points): 4.5 min on 16 vCPUs (AMD EPYC).", "Our DFT code, r²SCAN DFPT Γ-point phonons, permittivity and Born charges with their ground state (12 atoms, 80 k-points, further k-points of its own for the field's response): 1.8 min on 16 vCPUs (AMD EPYC).", "pydefect, finite-size charge corrections, 18 runs: 2 to 3 s each on 4 vCPUs (AMD EPYC), summing to 44 s.", "Its runs, timed or not, include those on the perfect crystal, and any on an element, but not those behind its hull of competing phases."]}}